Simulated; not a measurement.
{"formula": "CsBi4Te6", "space_group": "C2/m", "property": "relaxed structure and ground state", "method": {"name": "PBE", "program": "VASP 6.6.1", "in_general": "The crystal is relaxed with density functional theory in VASP, a plane-wave PAW code, using PBE, a GGA functional, with spin. DFT starts from a learned potential's guess (PET-MAD or PET-OMat) where that lies near the starting structure, and from the starting structure too where the guess goes far. A few collinear magnetic orders are tried wherever a moment survives, and the relaxation keeps the starting symmetry unless such an order lowers it. All this is at 0 K, for perfectly ordered crystals, without zero-point energy, spin–orbit coupling, a Hubbard U or long-range dispersion forces. VASP gives the energies, forces and stresses, and our own optimiser moves the atoms and the cell, with the stress corrected for the finite cutoff.", "caveats": ["Spin–orbit coupling, which is left out, may narrow or close this gap. In our tests on 266 insulators with bismuth, pooled over methods from PBE and r²SCAN to hybrids and G₀W₀, it took 0.45 eV off the gap in the median, and up to 1.7."]}, "values": {"volume_Å3_per_atom": 38.71, "density_g_per_cm3": 6.76, "formation_energy_eV_per_atom": -0.373, "band_gap_eV": 0.41, "least_direct_gap_eV": 0.44, "magnetic_order": "none"}, "structure": {"cell": {"a": 52.756, "b": 4.462, "c": 14.726, "beta": 100.65}, "sites": [["Cs", "4i", 0.0552, 0, 0.0186], ["Cs", "4i", 0.3129, 0, 0.984], ["Bi", "4i", 0.0155, 0, 0.2993], ["Bi", "4i", 0.0409, 0, 0.6404], ["Bi", "4i", 0.1369, 0, 0.257], ["Bi", "4i", 0.1637, 0, 0.5939], ["Bi", "4i", 0.2647, 0, 0.2422], ["Bi", "4i", 0.2868, 0, 0.5855], ["Bi", "4i", 0.3851, 0, 0.2173], ["Bi", "4i", 0.4095, 0, 0.5532], ["Te", "4i", 0.0822, 0, 0.2974], ["Te", "4i", 0.1062, 0, 0.6068], ["Te", "4i", 0.1237, 0, 0.9238], ["Te", "4i", 0.2035, 0, 0.2642], ["Te", "4i", 0.2253, 0, 0.5777], ["Te", "4i", 0.2398, 0, 0.8981], ["Te", "4i", 0.3242, 0, 0.2584], ["Te", "4i", 0.3454, 0, 0.5682], ["Te", "4i", 0.3763, 0, 0.882], ["Te", "4i", 0.4422, 0, 0.2169], ["Te", "4i", 0.4656, 0, 0.5294], ["Te", "4i", 0.4917, 0, 0.844]], "relaxed_in": "PBE", "starting_structure": "a measured one from the Crystallography Open Database", "before_relaxation": {"space_group": "C2/m", "cell": {"a": 51.68, "b": 4.385, "c": 14.458, "beta": 101.48}, "sites": [["Cs", "4i", 0.0544, 0, 0.0091], ["Cs", "4i", 0.313, 0, 0.984], ["Bi", "4i", 0.015, 0, 0.2875], ["Bi", "4i", 0.0395, 0, 0.636], ["Bi", "4i", 0.1362, 0, 0.2502], ["Bi", "4i", 0.1627, 0, 0.5917], ["Bi", "4i", 0.2647, 0, 0.2411], ["Bi", "4i", 0.2876, 0, 0.5888], ["Bi", "4i", 0.3856, 0, 0.2222], ["Bi", "4i", 0.4115, 0, 0.5632], ["Te", "4i", 0.0799, 0, 0.2845], ["Te", "4i", 0.1043, 0, 0.6001], ["Te", "4i", 0.1235, 0, 0.921], ["Te", "4i", 0.202, 0, 0.2563], ["Te", "4i", 0.2249, 0, 0.5766], ["Te", "4i", 0.2396, 0, 0.9015], ["Te", "4i", 0.3245, 0, 0.2572], ["Te", "4i", 0.3467, 0, 0.5726], ["Te", "4i", 0.3772, 0, 0.891], ["Te", "4i", 0.4426, 0, 0.2194], ["Te", "4i", 0.4678, 0, 0.5388], ["Te", "4i", 0.4924, 0, 0.8594]]}}, "measured": ["Measured at an unlisted temperature: a = 51.680 Å, b = 4.385 Å, c = 14.458 Å and β = 101.48° (Lin et al., Dalton Transactions, 2016; COD 7039715). The relaxed volume is 6.1% larger. In the measured cell, the relaxed fractional coordinates put every atom within 0.22 Å of its measured place."], "notes_on_the_results": {"notes": ["Relaxed CsBi₄Te₆: space group C2/m, 44 atoms in the primitive cell, 38.71 Å³ per atom, 6.76 g/cm³", "Neighbours: Cs1 has 10 Te at 4.09 to 4.43 Å. Cs2 has 9 Te at 3.83 to 4.23 Å. Bi1 and Bi2 have 5 Te at 3.05 to 3.57 Å and 1 Bi at 3.26 Å. Bi3 and Bi5 have 6 Te at 3.02 to 3.50 Å. Bi4, Bi6 and Bi8 have 6 Te at 3.04 to 3.43 Å [BiTe₆ octahedron, uneven bonds, angles 85 to 94°]. Bi7 has 6 Te (1 at 3.01, 2 at 3.03 and 3 at 3.38 Å). Te1 has 4 Bi (1 at 3.05, 2 at 3.11 and 1 at 3.52 Å) and 1 Cs at 4.09 Å. Te2, Te5 and Te8 have 6 Bi at 3.07 to 3.57 Å. Te3, Te6 and Te9 have 2 Bi at 3.02 to 3.03 Å (95° apart) and 3 Cs at 3.83 to 4.27 Å. Te4 has 4 Bi (2 at 3.12, 1 at 3.30 and 1 at 3.50 Å) and 2 Cs at 4.23 Å. Te7 has 4 Bi (3 at 3.10 and 1 at 3.38 Å) and 1 Cs at 3.97 Å. Te10 has 3 Bi (1 at 3.01 and 2 at 3.08 Å) and 2 Cs at 4.15 Å. Te11 has 5 Bi (1 at 3.04, 2 at 3.32 and 2 at 3.38 Å). Te12 has 2 Bi at 3.05 Å (94° apart) and 4 Cs (2 at 4.13 and 2 at 4.43 Å).", "DFT ends in this structure both from the starting structure and from a learned potential's guess.", "Formation energy: −0.373 eV per atom, from bcc Cs (space group Im-3m), rhombohedral Bi (space group R-3m) and trigonal Te (space group P3_121).", "Magnetism: no moments survive from a start with parallel spins.", "Band gap (PBE): 0.41 eV, indirect, from Γ to a point near k = (0.13, 0, −0.13). At their nearest, the two edges' k-points lie 0.06 Å⁻¹ apart. The least direct gap is 0.44 eV, at Γ. Spin–orbit coupling, which is left out, may narrow or close this gap. In our tests on 266 insulators with bismuth, pooled over methods from PBE and r²SCAN to hybrids and G₀W₀, it took 0.45 eV off the gap in the median, and up to 1.7. Here k is in the reciprocal axes of the conventional cell."]}, "run_times": {"this_calculation": ["The learned potential PET-MAD, first guess at the structure, which DFT may not use (44 atoms): 12 s on 4 vCPUs (AMD EPYC).", "VASP, PBE single point, 2 runs (44 atoms, 10 k-points, spin-polarised, light settings): 15 to 19 min each on 32 vCPUs.", "The learned potential PET-OMat, finite-difference Hessian to precondition DFT's relaxation, 4 runs (44 atoms): 12 to 21 s each on 4 vCPUs, summing to 61 s.", "VASP, PBE relaxation, 4 runs (44 atoms): from 58 min (10 k-points, 5 steps) to 2.7 h (20 k-points, 6 steps) on 32 vCPUs, summing to 8.1 h.", "VASP, PBE single point with band energies (44 atoms, 40 k-points, bands at 83 k-points): 1.9 h on 32 vCPUs (AMD EPYC).", "Together these used 339 vCPU-hours."]}}